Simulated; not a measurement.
{"formula": "YPdAl2", "space_group": "Cmcm", "property": "surface energy and work function", "of": {"face": "(0 0 1)", "termination": "Al, with YPd at 1.36 Å beneath it as cut"}, "method": {"name": "r²SCAN on a slab", "program": "dft", "known_error": "In our r²SCAN tests, work functions were 0.2 eV too low on average and up to 0.7 (37 faces of 16 crystals), and five elements' mean surface energies within 21% of measurement; compounds' are untested."}, "notes": ["The surface stress is rough: in our test on one face of a metal, it went from 0.8 to 1.9 N/m with the mesh and the thickness.", "The cut breaks 18.2 Y–Al (3.10 Å), 13.6 Al–Al (3.11 Å), 9.1 Pd–Al (2.56 Å) and 4.5 Y–Y (3.74 Å) bonds per nm², for the two new faces together.", "The slab is bare and stoichiometric. A learned potential (PET-OMat) chose its cut and starting positions, from which r²SCAN relaxed it. A reconstruction may have been missed, and no other thickness was tried."], "values": {"surface_energy_J_per_m2": 1.73, "work_function_eV": 4.13, "tensile_surface_stress_averaged_over_directions_N_per_m": 1.2, "outer_atoms_move_out_from_slab_middle_A": {"Al": -0.19}}, "structure": {"cell": {"a": 4.269, "b": 10.306, "c": 6.917}, "sites": [["Y", "4c", 0, 0.0691, 0.25], ["Pd", "4c", 0, 0.7889, 0.25], ["Al", "8f", 0, 0.3536, 0.0539]], "relaxed_in": "r²SCAN", "starting_structure": "a calculated one from the Alexandria database", "slab": {"atoms": 16, "thickness_A": 13.8, "surface_cell": {"a": 4.27, "b": 5.58, "gamma": 67.5}}}, "ground_state": {"method": "r²SCAN", "program": "dft", "energy_above_hull_meV_per_atom": 0, "magnetic_order": "none"}, "run_times": {"this_property": ["The learned potential PET-OMat, first guess at the structure, which DFT may not use (8 atoms): 15 s on 4 vCPUs (Intel Xeon).", "The learned potential PET-OMat, screening and relaxations of candidate slabs, 3 runs (at most 112 atoms): from 35 s (1 face) to 2.0 min (13 faces) on 16 vCPUs (AMD EPYC), summing to 3.2 min.", "r²SCAN relaxation in a fixed cell, 3 runs (cell with vacuum): from 14 s (16 atoms, 81 k-points, 6 steps) to 36 s (24 atoms, 54 k-points, 5 steps) on 16 vCPUs, summing to 78 s.", "r²SCAN single point, 6 runs: from 8 s (8 atoms, 1,352 k-points) to 46 s (24 atoms, 91 k-points, cell with vacuum) on 16 vCPUs, summing to 2.5 min.", "Together these used 1.9 vCPU-hours.", "These runs were for 3 cuts of its faces together."]}}